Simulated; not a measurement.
{"material": "amorphous Si₂₃As₁₈Se₄₁Te₁₈", "nominal_atomic_percent": {"As": 18.0, "Se": 41.0, "Si": 23.0, "Te": 18.0}, "how_its_cells_were_made": "A learned potential (a NEP) cooled 6 melts of about 100 atoms (starting temperature 1200 K) at 0.7 K/ps, under 0.3 GPa, and another, PET-MAD, annealed them. VASP, in r²SCAN+rVV10 without spin, then relaxed each glass's atoms and volume at 0 K. The melts were cooled under a load, which was chosen to bring six trial glasses near their measured densities. So fast a quench leaves more disorder than a real glass has, and the composition may really crystallise or unmix.", "cell": "Number 2 of 6. One cell's values scatter about the glass's.", "atoms_in_the_cell": {"As": 18, "Se": 41, "Si": 23, "Te": 18}, "structure": {"method": "A learned potential's quench, last relaxed in r²SCAN+rVV10 by our DFT code.", "cubic_cell_side_angstrom": 14.566, "positions_angstrom": {"As": [[13.73, 14.42, 2.69], [13.68, 2.19, 0.23], [6.64, 4.18, 7.63], [14.36, 7.66, 8.57], [8.99, 10.45, 14.31], [6.31, 10.7, 9.34], [11.84, 7.45, 4.16], [0.57, 1.88, 2.24], [11.18, 9.25, 2.62], [2.03, 7.85, 9.65], [7.55, 11.29, 1.63], [12.23, 7.6, 13.34], [5.44, 4.85, 0.27], [10.21, 11.72, 11.13], [2.41, 6.55, 5.94], [9.02, 4.91, 12.09], [11.08, 11.67, 0.46], [8.04, 11.71, 12.39]], "Se": [[1.42, 2.65, 5.75], [2.37, 0.42, 8.62], [7.66, 3.91, 0.66], [3.3, 12.24, 5.83], [1.48, 6.86, 11.77], [8.77, 0.76, 7.08], [9.73, 11.66, 5.37], [11.2, 8.38, 6.4], [10.19, 13.77, 9.76], [7.72, 7.83, 5.26], [12.25, 2.29, 4.88], [1.01, 2.98, 10.51], [8.91, 6.37, 10.1], [13.16, 1.09, 8.03], [4.48, 8.96, 3.92], [1.23, 10.37, 13.06], [9.89, 2.91, 9.33], [3.39, 14.47, 3.1], [13.71, 4.81, 7.22], [14.44, 5.26, 3.51], [2.47, 11.33, 9.54], [6.32, 10.66, 6.94], [6.76, 13.31, 4.54], [12.7, 5.41, 10.7], [0.08, 13.76, 4.8], [1.57, 11.18, 2.59], [4.41, 9.3, 12.02], [11.76, 9.79, 12.68], [10.17, 5.87, 3.24], [12.06, 2.23, 12.01], [0.18, 4.14, 13.82], [7.86, 1.19, 12.58], [10.23, 5.25, 6.76], [11.91, 3.29, 1.46], [7.96, 2.37, 4.19], [4.61, 2.68, 14.09], [4.99, 1.17, 6.31], [6.4, 0.38, 1.46], [14.45, 13.88, 10.88], [12.74, 10.72, 3.77], [6.72, 7.67, 1.56]], "Si": [[2.04, 12.89, 4.03], [7.14, 4.23, 5.24], [7.1, 0.76, 5.56], [13.43, 3.23, 3.16], [4.58, 13.92, 4.96], [2.98, 11.08, 11.78], [10.93, 3.99, 11.05], [6.73, 1.97, 14.45], [8.46, 11.47, 7.23], [8.39, 13.5, 8.4], [8.66, 13.77, 13.41], [2.08, 13.46, 10.28], [11.7, 10.52, 5.79], [0.34, 1.07, 9.48], [13.8, 3.7, 11.78], [4.78, 8.93, 1.63], [8.83, 5.82, 5.06], [13.82, 2.66, 6.51], [6.06, 7.31, 3.76], [2.52, 8.48, 13.03], [8.12, 13.51, 1.1], [0.77, 4.9, 5.6], [8.83, 4.75, 8.49]], "Te": [[8.95, 9.96, 9.22], [4.3, 4.31, 11.01], [0.79, 8.55, 6.33], [10.28, 13.57, 2.31], [13.34, 11.59, 7.4], [5.61, 6.57, 7.69], [0.51, 12.84, 0.98], [13.03, 7.97, 1.26], [5.09, 4.98, 3.99], [6.28, 13.33, 9.71], [9.92, 6.45, 13.97], [3.54, 13.47, 12.35], [5.09, 11.24, 0.73], [2.78, 7.59, 0.81], [3.12, 5.55, 8.56], [13.15, 9.87, 9.52], [11.21, 13.58, 13.23], [5.72, 6.12, 12.46]]}}, "density": {"method": "The volume that VASP's r²SCAN+rVV10 gave after the learned potential's quench.", "known_error": "It was about 4% under the measured density in 32 chalcogenide glasses and films.", "g_per_cm3": 4.05}, "thermal_conductivity": {"method": "Calculated by the harmonic theory of Allen and Feldman, in r²SCAN+rVV10 without spin, by our plane-wave PAW DFT code. That relaxed the cell's atoms again at its volume, to 0.003 eV/Å, and found its force constants by perturbation theory, at 300 eV and Γ. They were interpolated to 4×4×4 wavevectors, with the long-ranged forces of the Born charges. A mode's diffusivity sums its couplings to the others by the heat flux, and we gave that sum's delta function a Gaussian's standard deviation of 0.44 meV, which is four spacings of the lower half of the modes. The modes have Bose–Einstein statistics, and the structure is frozen at every temperature. Anharmonicity, the long free paths of sound waves, any electrons' heat and a film's interfaces are left out.", "known_error": "It usually reads low, and it failed its check on changes. For about 35 chalcogenide glasses and films at room temperature, it gave a median of about 0.75 of the measured value, and 0.6 to 1.15 for eight in ten. Most bulk selenides read about 0.7, as did Ge₂Sb₂Te₅, the best-measured film, while one laboratory's films and two Te-rich glasses mostly read high. It followed the changes among bulk Ge–Ga–Se glasses, but among like tellurides it did worse than assuming none. Other temperatures are unchecked, and many such glasses soften or crystallise below 600 K.", "at_300_k_w_per_m_k": 0.129, "along_x_y_and_z_at_300_k_w_per_m_k": [0.101, 0.122, 0.166], "by_temperature_w_per_m_k": {"100 K": 0.113, "150 K": 0.121, "200 K": 0.125, "250 K": 0.128, "300 K": 0.129, "400 K": 0.131, "500 K": 0.132, "600 K": 0.133}}, "dielectric_response": {"method": "Perturbation theory in r²SCAN+rVV10 by our DFT code, on one shifted k-point, with the ions' part from the harmonic modes at Γ. One soft mode can dominate that part in a cell.", "known_error": "These weren't checked against measurements, and defect levels in a quenched cell's gap can inflate them. In 99 chalcogenide cells the electronic constant was a median 6% above that of a method in VASP, and the static one 9%. In this cell, the program warned that the k-points may be too few for this response.", "electronic_dielectric_constant": 7.1, "static_dielectric_constant": 10.5, "mean_born_charges_e": {"As": 0.81, "Se": -1.29, "Si": 2.09, "Te": -0.53}}, "run_times": ["r²SCAN+rVV10 relaxation, perturbation theory with a field and Allen–Feldman sums in our DFT code (100 atoms): 898 s on 16 vCPUs (AMD EPYC)."]}